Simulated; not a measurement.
{"formula": "KHS4", "space_group": "P-1", "property": "band gap", "method": {"name": "HSE06, without phonons or spin–orbit coupling, but for the values that name the coupling", "program": "dft", "known_error": "In our tests on 150 semiconductors to which it gave 1 to 4 eV, HSE06 missed the measured gap by 0.3 eV on average, and was up to about 1 eV too narrow in ionic ones."}, "notes": ["Coordinates of k are in the reciprocal axes of the conventional cell."], "structure": {"cell": {"a": 5.861, "b": 6.268, "c": 8.837, "alpha": 76.08, "beta": 83.92, "gamma": 73.67}, "sites": [["K", "2i", 0.0418, 0.1757, 0.1704], ["H", "2i", 0.2283, 0.1608, 0.5775], ["S", "2i", 0.0492, 0.3152, 0.7881], ["S", "2i", 0.3088, 0.602, 0.2516], ["S", "2i", 0.3254, 0.9875, 0.5007], ["S", "2i", 0.4865, 0.3879, 0.115]], "relaxed_in": "r²SCAN+rVV10", "starting_structure": "a calculated one from the Alexandria database"}, "values": {"band_gap_eV": 2.22, "gap_type": "indirect", "valence_top_at": "Γ", "conduction_bottom_at": "zone-boundary point k = (0.5, 0, 0)", "least_direct_gap_eV": 2.3, "least_direct_gap_at": "zone-boundary point k = (0.5, 0.5, 0.5)", "band_gap_with_spin_orbit_eV": 2.22}, "ground_state": {"method": "r²SCAN+rVV10", "program": "dft", "energy_above_hull_meV_per_atom": 82, "band_gap_eV": 1.39, "magnetic_order": "none"}, "notes_on_the_results": {"notes": ["Spin–orbit coupling doesn't change the gap in r²SCAN on this structure, and so is taken not to change HSE06's."]}, "run_times": {"this_property": ["HSE06 single point with band energies (12 atoms, 60 k-points, bands at 7 k-points): 18 s on 32 vCPUs (Intel Xeon).", "r²SCAN single point (12 atoms, 36 k-points): 17 s on 4 vCPUs (Intel Xeon).", "r²SCAN single point (12 atoms, 140 k-points): 3 s on 16 vCPUs (AMD EPYC).", "r²SCAN single point with band energies, 2 runs (12 atoms, 36 k-points): 4 s (bands at 52 k-points) and 8 s (bands at 115 k-points) on 16 vCPUs.", "r²SCAN single point with band energies (12 atoms, 36 k-points, bands at 30 k-points): 26 s on 4 vCPUs (Intel Xeon).", "r²SCAN+SOC single point with band energies (12 atoms, 36 k-points, with a search for the band edges over many further k-points): 17 s on 16 vCPUs (Intel Xeon).", "Together these used 21 vCPU-minutes.", "Of these, the runs added for a study of the band edges with spin–orbit coupling (methods run: r²SCAN, r²SCAN+SOC) used 11 vCPU-minutes.", "A calculation may also rest on runs that weren't added for it."]}}